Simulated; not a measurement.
{"material": "amorphous Hf₅₀Zr₂₉Y₂₁ oxide", "nominal_atomic_percent": {"Hf": 17.27, "O": 65.46, "Y": 7.25, "Zr": 10.02}, "how_its_cells_were_made": "The learned potential PET-MAD-S 1.6 cooled 6 melts of about 100 atoms (starting temperature 4300 to 4400 K) at 95 to 290 K/ps, with its pressure corrected to DFT's, to 45% of their starting temperature, and then to 300 K in a few ps. VASP, in r²SCAN+rVV10 without spin, then relaxed each glass's atoms and volume at 0 K. Springs kept the hot anions from pairing. So fast a quench leaves more disorder than a real glass has, and the composition may really crystallise or unmix.", "cell": "Number 1 of 6. One cell's values scatter about the glass's.", "atoms_in_the_cell": {"Hf": 17, "O": 66, "Y": 8, "Zr": 10}, "structure": {"method": "A learned potential's quench, last relaxed in r²SCAN+rVV10 by our DFT code.", "cubic_cell_side_angstrom": 10.928, "positions_angstrom": {"Hf": [[2.68, 7.62, 7.84], [1.99, 8.27, 2.54], [4.91, 1.99, 7.69], [10.35, 3.93, 1.5], [9.26, 4.29, 5.01], [1.9, 6.12, 10.74], [1.31, 0.67, 1.81], [0.54, 1.68, 4.89], [7.25, 3.64, 0.56], [6.09, 7.0, 5.7], [4.59, 1.4, 2.28], [5.26, 8.86, 2.97], [6.49, 0.35, 10.77], [0.36, 8.96, 10.01], [10.24, 9.01, 4.22], [8.62, 1.34, 3.12], [3.81, 4.85, 6.53]], "O": [[0.18, 10.52, 8.64], [1.61, 8.06, 0.48], [4.67, 0.27, 6.64], [3.39, 8.66, 3.9], [2.68, 10.08, 1.51], [2.01, 5.91, 6.82], [3.66, 7.23, 9.67], [10.72, 1.58, 2.89], [3.57, 1.29, 9.05], [4.08, 7.78, 1.53], [9.73, 5.76, 8.6], [0.57, 2.49, 0.54], [1.98, 6.15, 2.41], [1.04, 7.33, 9.02], [7.12, 7.37, 7.42], [6.03, 5.11, 1.14], [5.86, 2.14, 0.83], [2.4, 9.65, 9.55], [7.6, 10.13, 7.26], [1.9, 1.06, 6.33], [2.42, 9.35, 6.93], [7.22, 7.1, 10.09], [7.55, 4.27, 3.93], [4.21, 2.93, 5.98], [3.46, 4.91, 0.34], [2.16, 1.04, 3.69], [7.86, 0.52, 1.38], [9.38, 2.3, 4.85], [6.91, 8.37, 1.94], [6.81, 1.57, 3.96], [8.02, 6.39, 5.21], [5.57, 6.73, 3.64], [10.59, 4.68, 3.35], [6.09, 8.87, 4.91], [5.71, 5.01, 5.86], [9.37, 8.47, 8.58], [7.0, 4.27, 9.57], [8.93, 4.01, 6.98], [9.88, 8.04, 0.21], [1.04, 2.06, 8.85], [8.09, 10.16, 10.18], [4.88, 10.86, 3.72], [8.69, 10.33, 3.68], [9.28, 1.31, 8.12], [5.14, 10.49, 1.18], [8.66, 2.94, 1.87], [4.32, 3.98, 8.43], [0.72, 3.59, 5.56], [3.0, 1.76, 1.17], [9.32, 7.78, 3.0], [0.93, 7.67, 4.3], [10.59, 10.85, 5.56], [9.77, 8.54, 6.11], [4.74, 3.23, 3.16], [5.5, 9.64, 9.72], [0.53, 9.78, 2.8], [1.72, 4.73, 9.3], [6.7, 2.29, 6.61], [0.01, 10.76, 0.29], [6.42, 1.57, 9.11], [8.63, 5.23, 1.05], [4.41, 6.89, 6.97], [8.99, 2.83, 10.2], [3.15, 5.13, 4.58], [0.06, 5.42, 0.31], [10.49, 5.81, 5.87]], "Y": [[0.38, 4.47, 7.65], [8.73, 9.42, 1.49], [7.63, 6.4, 2.81], [2.69, 2.99, 10.2], [6.53, 10.9, 5.49], [4.13, 5.4, 2.5], [3.15, 10.52, 5.11], [5.3, 5.67, 9.97]], "Zr": [[1.22, 5.68, 4.47], [10.42, 1.39, 9.92], [2.12, 0.25, 8.11], [5.99, 3.27, 4.78], [9.14, 6.39, 10.37], [9.09, 6.89, 6.97], [9.6, 10.27, 7.26], [7.95, 2.83, 8.28], [3.79, 9.15, 0.02], [7.2, 8.82, 8.93]]}}, "density": {"method": "The volume that VASP's r²SCAN+rVV10 gave after the learned potential's quench.", "known_error": "It was 4% from the measured density (root mean square) in 45 oxide glasses and dense films.", "g_per_cm3": 7.27}, "thermal_conductivity": {"method": "Calculated by the harmonic theory of Allen and Feldman, in r²SCAN+rVV10 without spin, by our plane-wave PAW DFT code. That relaxed the cell's atoms again at its volume, to 0.003 eV/Å, and found its force constants by perturbation theory, at 500 eV and Γ. They were interpolated to 4×4×4 wavevectors, with the long-ranged forces of the Born charges. A mode's diffusivity sums its couplings to the others by the heat flux, and we gave that sum's delta function a Gaussian's standard deviation of 1.1 meV, which is four spacings of the lower half of the modes. The modes have Bose–Einstein statistics, and the structure is frozen at every temperature. Anharmonicity, the long free paths of sound waves, any electrons' heat and a film's interfaces are left out.", "known_error": "It usually reads low, and it failed its check on films. For about 55 bulk oxide glasses at room temperature, it gave a median 0.8 of the measured value, and 0.65 to 1.1 for eight in ten. About a quarter of those were measured as diffusivities, which we multiplied by our own heat capacities. For 19 oxide and nitride films the median was 0.8 too, but that range was 0.5 to 1.6, and it predicted the changes between one laboratory's films no better than assuming none. In–Zn and In–Ga–Zn oxides read 0.45 to 0.75, and no oxide of Hf or Zr could be checked. Other temperatures are nearly unchecked, and the cold values can be much lower still, as Si₃N₄'s was at 100 K.", "at_300_k_w_per_m_k": 0.881, "along_x_y_and_z_at_300_k_w_per_m_k": [0.858, 0.871, 0.914], "by_temperature_w_per_m_k": {"100 K": 0.438, "150 K": 0.608, "200 K": 0.732, "250 K": 0.819, "300 K": 0.881, "400 K": 0.956, "500 K": 0.997, "600 K": 1.02}}, "dielectric_response": {"method": "Perturbation theory in r²SCAN+rVV10 by our DFT code, on a shifted 2×2×2 mesh, with the ions' part from the harmonic modes at Γ. One soft mode can dominate that part in a cell.", "known_error": "These weren't themselves checked against measurements. In 356 oxide cells both constants were a median 2% above those of a method in VASP, whose static constant erred by about 25% against measured oxides. That one was 1.6 to 1.8 times too high for five of nine films with much La or Zr, and only 0.4 to 0.6 of the four highest measured constants, those of Nb₂O₅, SrTa₂O₆, LaLuO₃ and a bismuth borate.", "electronic_dielectric_constant": 4.28, "static_dielectric_constant": 19.5, "mean_born_charges_e": {"Hf": 4.91, "O": -2.5, "Y": 3.91, "Zr": 4.99}}, "notes_on_the_results": {"remarks": ["1 of the 6 melts showed Bragg peaks at first, and ended amorphous only when cooled again, faster."]}, "run_times": ["r²SCAN+rVV10 relaxation, perturbation theory with a field and Allen–Feldman sums in our DFT code (101 atoms): 810 s on 16 vCPUs (AMD EPYC)."]}